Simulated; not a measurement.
{"defect": "a vacancy of O", "passivant": "Cl", "place": "0.5 Å into the amorphous La₂O₃ from interface 1, amorphous La₂O₃ under amorphous SiO₂", "stack": "amorphous La₂O₃ on amorphous SiO₂", "series": ["the passivants of one O vacancy (at O64, a vacancy of O) in a stack of amorphous La₂O₃ on amorphous SiO₂, by the passivant"], "model": "The clean cell has 195 atoms and is 11.0 × 11.0 Å in the plane. It repeats 13 Å of amorphous La₂O₃ and 13 Å of amorphous SiO₂, with no vacuum. The periodic stack has 13 Å of amorphous La₂O₃ and 13 Å of amorphous SiO₂, with two abrupt interfaces and no hydrogen. Both glasses were melted and quenched together, with walls to keep their cations from mixing, on the learned potential NEP89, and then annealed on the learned potential PET-MAD, while a restraint kept the layers from polarising along the normal. This one was chosen from 8 that r²SCAN relaxed, by their energies, gaps, built-in fields and odd coordinations. r²SCAN aged it by keeping whichever of 280 local disturbances lowered it, and relaxed its atoms and its period at a fixed area. It is one model of many possible local structures.", "method": "Plane-wave PAW DFT in our DFT code, with waves that fade out about a cutoff of 510 eV and end at 561, the one k-point (¼, ¼, ¼) and 0.01 eV of Gaussian smearing. The meta-GGA r²SCAN and the screened hybrid HSE06 each relaxed all the atoms, at a fixed lattice. The learned potential PET-MAD, which knows no charge, relaxed 44 starts of the bare defect and 48 with the passivant, and proposed their forms. Rough neutral single points, and then the relaxed states' orbitals, suggested which charges could be stable with the Fermi level between about -1.6 and 5.4 eV on HSE06's scale below. No charge past ±4 was tried, nor past ±2 in a cell that differs from the clean one only by an O atom or an added H. r²SCAN relaxed the likeliest forms, and any that were built by rule, with the charge +2, +1, 0, −1 or −2 when bare and +3, +2, +1, 0 or −1 with the passivant. In each charge that the bare defect or the passivated one held, it also relaxed any new form among the lowest two that another learned potential found from those forms and 32 or more distortions. For the bare and the passivated defect that search had two rounds, whose starts and forms are counted together, repeats included. The second had more and other distortions, and handed up to twice as many forms to r²SCAN. HSE06 relaxed the lowest of them, and further starts. Each charge's lowest state was then solved again with a free spin and a search for lower electronic states. A charge counts only if it stays at the defect, and its periodic images are removed by this study's own solution of Komsa and Pasquarello's model for layered dielectrics. The single points are only of the charges that HSE06 holds. So small a cell can't show a shallow level. A layer's band edges are calculated apart, in the same functional on a k-mesh, and lined up by the potential at its inner atoms. They are the bulk material's, and lack a thin layer's confinement, though a monolayer's are those of the lone sheet. A crystal's have r²SCAN's shift from spin–orbit coupling, which nothing else has, and a glass's lie in the tails of its bands. No energy has vibrations or temperature.", "known_errors": "Against 10 measured activation energies of H₂'s reaction with dangling bonds and of the H's loss, with zero-point terms, HSE06 was 0.35 eV off on average (16% of their size). That missed our marks, but beat predicting no change between like cases. The others' mean misses were: HISS 0.36 eV (17%), r²SCAN 0.39 eV (18%). At the Si and Ge of a channel, its barriers counted from H₂ in the gas were on average 0.33 eV too low (21%), and its energies to free an H atom 0.48 eV too high (18%). Some of the measured barriers count from H₂ dissolved in the oxide, which could move that first error by 0.1 eV (6%) either way. Those are all in Si, SiGe, SiC or SiO₂, and no other material's, passivant's or step's energy was checked. r²SCAN's anharmonic X–H stretches were on average 2.6% from 12 measured ones, some of them on free surfaces. That failed our check, as it did no better between like cases than predicting no change. Against 10 measured levels of dangling bonds at Si and SiC under SiO₂, HSE06 was 0.58 eV off on average (28% of the gap). That failed our check, as it did no better between like cases than predicting no change. On Si its +1/0 levels were on average 0.31 eV too low (28%), and its 0/−1 levels 0.13 eV too high (12%). On SiC those of a C adatom over a second-layer C, which may not be the measured centre, were 2.01 eV too high (62%). Against 46 measured levels of main-group defects in bulk crystals, placed in the middle of such stacks' channels, HSE06 gave a value for 43, and was 0.13 eV off on average (7% of the gap). That missed our marks, but beat predicting no change between like cases. Against 24 measured levels of transition metals placed likewise, HSE06 was 0.18 eV off on average (13% of the gap). That passed our check. Against 9 measured levels in insulators, which are less surely assigned, HSE06 gave a value for 7, and was 0.54 eV off on average (8% of the insulator's calculated gap), mostly too low. That missed our marks, but beat predicting no change between like cases. Against 36 measured valence offsets at insulators, HSE06 was 0.73 eV off on average (36% of their size), mostly too low. That missed our marks, but beat predicting no change between like cases. HSE06's isotropic hyperfine couplings were a median of 22% from 9 measured ones. That missed our marks, but beat predicting no change between like cases. A 4×4 k-mesh moved r²SCAN's formation energies of seven defects by up to 0.03 eV (about 1%) in a stack on Si that is 12 Å wide, and a Si vacancy's by 0.18 eV (about 5%) in one of 11 Å. The search for forms had one round unless the method says two, and it can miss a lower one, above all in a glass. After one round, a harder search put some charge over 0.1 eV lower in r²SCAN in 18 of 70 random defects, by 0.55 eV on average (19% of those formation energies) and up to 1.3. After two, a third round did so in 8 of 50 others, by 0.47 eV on average (23% of those formation energies) and up to 1.0. A state with fewer than two unpaired electrons had our DFT code's light search for lower electronic states, and its standard one lowered none of 180 such states. In 139 defects, VASP's r²SCAN levels on the same structures differed by 0.02 eV on average (0.8% of the first layer's HSE06 gap). In 73 cases drawn at random, a wider search from another seed found a passivated form over 0.1 eV lower in r²SCAN for 21, by up to 3.44 eV (74% of its binding energy). In 69 cases, VASP's r²SCAN binding energy on the same structures differed by 0.03 eV on average (0.5%).", "notes": ["Bare: In r²SCAN charge +2 lies 3.99 eV lower, by its relaxation alone, once the defect has moved to a site nearby, which isn't counted here.", "Bare: In charge 0 the atoms ended in different forms in HSE06 and r²SCAN, so part of their difference is one of structure.", "Bare: No vacancy was annealed. An ionic glass can close up around an ionised one, so charge +2 may reach lower forms, which would raise its levels. In two bulk cells of amorphous IGZO, anneals gained 0.5 to 0.9 eV, though much of that may have been the glass's own ageing.", "Bare: A level within about 1 eV of an edge of amorphous La₂O₃ may be that of a carrier which the glass traps by itself, beside the defect.", "With the passivant: In HSE06 these atoms have left their sites in the clean stack, by up to 1.7 Å: in charge 0 and −1, Cl196. The energies and levels of such a charge include that rearrangement.", "With the passivant: In charge +1 the atoms ended in different forms in HSE06 and r²SCAN, so part of their difference is one of structure.", "With the passivant: In charge 0 it lies 1.8 Å into the amorphous La₂O₃ from interface 1, amorphous La₂O₃ under amorphous SiO₂.", "With the passivant: In charge −1 it lies 2.0 Å into the amorphous La₂O₃ from interface 1, amorphous La₂O₃ under amorphous SiO₂.", "Bare: In HSE06's charge +2 and +1 the atoms that have moved or rebonded reach nearly or right across the cell, so that form may need its own periodic images."], "conventions": "Edges, levels and orbitals count from each functional's own valence edge of amorphous La₂O₃, where that layer comes nearest to the bare defect. A built-in field makes that edge vary with depth, which moves any energy that changes the charge. A binding energy is what it takes to remove the passivant, and a reaction energy is negative where passivation gives energy off. An energy at an edge or at mid-gap has the Fermi level there in amorphous La₂O₃, and each defect in its lowest held charge. Atoms keep their numbers in the clean stack, added ones follow those, and z runs across the layers. Each near atom is at its periodic image nearest the defect, so a bond may cross the cell's edge. An IAO charge is an atom's charge in our DFT code's intrinsic atomic orbitals.", "band_edges_eV": {"HSE06": {"amorphous La₂O₃": {"valence": 0.0, "conduction": 4.72}, "amorphous SiO₂": {"valence": -2.06, "conduction": 5.41}}, "HISS": {"amorphous La₂O₃": {"valence": 0.0, "conduction": 5.35}, "amorphous SiO₂": {"valence": -2.34, "conduction": 6.21}}, "TASK": {"amorphous La₂O₃": {"valence": 0.0, "conduction": 4.85}, "amorphous SiO₂": {"valence": -2.12, "conduction": 6.38}}, "r²SCAN": {"amorphous La₂O₃": {"valence": 0.0, "conduction": 3.73}, "amorphous SiO₂": {"valence": -1.85, "conduction": 4.51}}}, "binding_energy_eV": {"against a free Cl atom": {"with both in charge +1": {"HSE06": 3.92, "HISS": 4.02, "r²SCAN": 4.05}, "with both in charge 0": {"HSE06": 2.65}, "at the conduction edge": {"HSE06": 4.5, "HISS": 4.58, "r²SCAN": 4.51}}}, "effect on the gap of amorphous La₂O₃": {"bare, it has a deep level in the gap; with the passivant, it has a deep level in the gap": ["HSE06", "HISS", "TASK", "r²SCAN"]}, "lowest_held_charges_as_the_Fermi_level_rises_through_that_gap": {"passivated": {"HSE06": ["+1", "−1"], "HISS": ["+1", "−1"], "TASK": ["+1", "0", "−1"], "r²SCAN": ["+1", "−1"]}}, "charge_transition_levels_eV": {"bare": {"+1/0": {"HSE06": 2.14, "HISS": 2.63, "TASK": 2.27, "r²SCAN": 1.59}}, "passivated": {"+1/0, which are never the lowest together in HSE06": {"HSE06": 3.41, "HISS": 3.92, "TASK": 2.61, "r²SCAN": 2.63}, "+1/−1": {"HSE06": 3.14, "HISS": 3.71, "TASK": 2.64, "r²SCAN": 2.43}, "0/−1, which are never the lowest together in HSE06": {"HSE06": 2.88, "HISS": 3.51, "TASK": 2.67, "r²SCAN": 2.23}}}, "agreement_of_the_functionals": {"spread_of_the_binding_energy_at_mid-gap": "0.28 eV, or 8% of HSE06's binding energy", "all_give_the_reaction_with_the_elements_one_sign": true}, "bare_at_mid-gap_in_HSE06": [{"charge": "0", "net_spin_moment_mu_B": 0, "atoms": [{"atom": "Si107", "bonds_angstrom": {"O38": 1.682, "O185": 1.693, "O180": 1.702, "La1": 3.331}, "bond_angles_degrees": [93.0, 94.9, 99.3, 110.6, 120.2, 136.1], "iao_charge": 1.02, "iao_charge_in_the_clean_stack": 1.77}, {"atom": "La1", "bonds_angstrom": {"O126": 2.206, "O167": 2.315, "O70": 2.371, "O157": 2.556, "O84": 2.778, "Si107": 3.331}, "iao_charge": 0.97, "iao_charge_in_the_clean_stack": 1.08}, {"atom": "La34", "bonds_angstrom": {"O89": 2.226, "O190": 2.421, "O62": 2.459, "O63": 2.511, "O45": 2.544, "O126": 2.92}, "iao_charge": 1.14, "iao_charge_in_the_clean_stack": 1.2}, {"atom": "La8", "bonds_angstrom": {"O132": 2.29, "O153": 2.316, "O66": 2.372, "O178": 2.464, "O81": 2.744, "O56": 2.755}, "iao_charge": 1.09, "iao_charge_in_the_clean_stack": 1.1}, {"atom": "O168", "bonds_angstrom": {"La12": 2.325, "La3": 2.566, "La19": 2.602, "La11": 2.673}, "bond_angles_degrees": [91.0, 92.7, 101.6, 107.3, 118.9, 137.1], "iao_charge": -0.78, "iao_charge_in_the_clean_stack": -0.77}, {"atom": "O195", "bonds_angstrom": {"La16": 2.285, "La22": 2.346, "La3": 2.35}, "bond_angles_degrees": [102.2, 112.0, 145.6], "iao_charge": -0.71, "iao_charge_in_the_clean_stack": -0.72}, {"atom": "La10", "bonds_angstrom": {"O87": 2.26, "O56": 2.333, "O86": 2.372, "O75": 2.404, "O178": 2.574, "O81": 2.737}, "iao_charge": 1.07, "iao_charge_in_the_clean_stack": 1.1}, {"atom": "La16", "bonds_angstrom": {"O195": 2.285, "O76": 2.305, "O55": 2.423, "O137": 2.472, "O47": 2.482}, "iao_charge": 1.09, "iao_charge_in_the_clean_stack": 1.1}], "distances_across_the_defect_angstrom": {"Si107–La1": 3.33, "La1–La34": 4.04, "Si107–La34": 4.05}, "new_bonds_angstrom": {"La1–Si107": 3.33, "La8–O81": 2.74, "La19–O168": 2.6, "La34–O62": 2.46}, "broken_bonds_angstrom": {"La8–O168": 3.4, "La8–O195": 3.46, "La10–O195": 3.72, "La16–O87": 3.4, "La19–O177": 3.25, "La24–O62": 3.25}, "largest_move_of_a_host_atom_angstrom": {"within 5 Å": 0.53, "beyond": 0.45}, "localised_orbitals": [{"eV": 1.1, "spin": "both", "filling": 1.0, "share_on_the_near_atoms": 0.94, "largest_shares": {"Si107": 0.53, "La1": 0.09, "O185": 0.09, "O38": 0.08}}], "included_correction_for_periodic_images_eV": 0.0}], "passivated_in_HSE06": [{"charge": "+1", "net_spin_moment_mu_B": 0, "atoms": [{"atom": "Cl196", "bonds_angstrom": {"Si107": 2.097, "La1": 2.832, "La34": 3.18}, "bond_angles_degrees": [92.7, 118.7, 121.3], "iao_charge": -0.16}, {"atom": "La8", "bonds_angstrom": {"O132": 2.288, "O153": 2.34, "O66": 2.364, "O178": 2.486, "O81": 2.721, "O56": 2.724}, "iao_charge": 1.1, "iao_charge_in_the_clean_stack": 1.1}, {"atom": "O168", "bonds_angstrom": {"La12": 2.288, "La3": 2.596, "La19": 2.611, "La11": 2.746}, "bond_angles_degrees": [89.3, 91.7, 103.1, 109.0, 118.0, 137.0], "iao_charge": -0.77, "iao_charge_in_the_clean_stack": -0.77}, {"atom": "O195", "bonds_angstrom": {"La16": 2.297, "La3": 2.338, "La22": 2.358}, "bond_angles_degrees": [102.3, 110.5, 146.9], "iao_charge": -0.71, "iao_charge_in_the_clean_stack": -0.72}, {"atom": "La10", "bonds_angstrom": {"O87": 2.267, "O56": 2.334, "O86": 2.359, "O75": 2.402, "O178": 2.57, "O81": 2.798}, "iao_charge": 1.08, "iao_charge_in_the_clean_stack": 1.1}, {"atom": "La16", "bonds_angstrom": {"O195": 2.297, "O76": 2.303, "O137": 2.451, "O55": 2.457, "O47": 2.494}, "iao_charge": 1.1, "iao_charge_in_the_clean_stack": 1.1}, {"atom": "O87", "bonds_angstrom": {"La10": 2.267, "La35": 2.278, "La32": 2.326}, "bond_angles_degrees": [109.6, 116.0, 123.6], "iao_charge": -0.67, "iao_charge_in_the_clean_stack": -0.69}, {"atom": "La19", "bonds_angstrom": {"O184": 2.383, "O74": 2.409, "O153": 2.436, "O48": 2.453, "O168": 2.611, "O131": 2.674}, "iao_charge_in_the_clean_stack": 1.16}], "new_bonds_angstrom": {"La1–Cl196": 2.83, "La8–O81": 2.72, "La19–O168": 2.61, "La34–O62": 2.36, "La34–Cl196": 3.18, "Si107–Cl196": 2.1}, "broken_bonds_angstrom": {"La8–O168": 3.45, "La8–O195": 3.42, "La10–O195": 3.68, "La16–O87": 3.23, "La19–O177": 3.17, "La34–O126": 3.36}, "largest_move_of_a_host_atom_angstrom": {"within 5 Å": 0.62, "beyond": 0.43}, "included_correction_for_periodic_images_eV": 0.05, "near_atoms_angstrom": {"Cl196": [0.16, -0.25, 0.99], "O190": [-2.33, 0.94, -0.33], "O126": [0.7, -2.16], "La34": [-2.43, -1.53, -0.35], "O166": [1.76, 2.31, 0.61], "Si107": [-0.01, 0.56, 2.91], "La1": [1.72, -2.56, 0.48], "O146": [0.29, -2.75], "O180": [-0.16, 2.11, 2.56], "La20": [0.13, -0.78, -3.35], "Si94": [0.6, 3.08], "O89": [-1.88, -1.68, -2.5], "La17": [-1.57, 2.69, -1.76], "O54": [-0.65, 3.55, 0.49], "O38": [-1.38, -0.01, 3.45], "O185": [1.38, 0.22, 3.63], "O167": [3.75, -1.4, 0.41], "O74": [4.1, 1.16, -0.98], "O48": [-3.67, 3.4, -0.44], "La12": [4.45, -1.38, -1.91], "O153": [-3.14, 2.55, -3.49], "O178": [-1.79, -0.48, -5.13], "La3": [-3.48, -1.71, -4.17], "O184": [2.81, -3.48], "La19": [-5.13, 2.35, -2.1], "La11": [3.71, 0.75, -4.74], "O168": [-5.19, -0.04, -3.17], "La8": [-3.24, 1.49, -5.57], "O47": [-3.02, -3.83, -5.07], "O81": [-0.93, 2.08, -6.89], "La35": [-0.72, -4.0, -6.15], "O131": [-4.83, 4.97, -2.52], "La10": [-1.49, -7.68], "O195": [-4.68, -1.56, -6.17], "O66": [-3.78, 3.67, -6.31], "O132": [-5.48, 1.46, -6.03], "O87": [-1.8, -2.79, -7.75], "O75": [0.68, -0.46, -8.7], "O56": [-3.47, 0.61, -8.14], "O55": [5.02, -5.35, -5.46], "La16": [-4.76, -3.74, -6.86], "La22": [5.34, -0.14, -7.78], "O86": [-1.69, -0.74, -10.03], "O137": [4.67, -3.03, -8.6], "O76": [-3.74, -4.97, -8.53], "La32": [-1.9, -4.02, -9.73]}}, {"charge": "0", "net_spin_moment_mu_B": 1, "atoms": [{"atom": "Cl196", "bonds_angstrom": {"La1": 2.878, "La34": 3.05, "La20": 3.263}, "bond_angles_degrees": [79.5, 86.7, 93.6], "iao_charge": -0.36}, {"atom": "Si107", "bonds_angstrom": {"O180": 1.617, "O38": 1.631, "O185": 1.663}, "bond_angles_degrees": [103.9, 107.4, 113.8], "iao_charge": 1.37, "iao_charge_in_the_clean_stack": 1.77}, {"atom": "La8", "bonds_angstrom": {"O132": 2.305, "O153": 2.347, "O178": 2.379, "O66": 2.387, "O81": 2.61, "O56": 2.794}, "iao_charge": 1.08, "iao_charge_in_the_clean_stack": 1.1}, {"atom": "O168", "bonds_angstrom": {"La12": 2.369, "La19": 2.421, "La3": 2.579, "La11": 2.707}, "bond_angles_degrees": [92.0, 92.6, 108.6, 110.4, 114.7, 130.9], "iao_charge": -0.76, "iao_charge_in_the_clean_stack": -0.77}, {"atom": "O195", "bonds_angstrom": {"La16": 2.293, "La3": 2.386, "La22": 2.402}, "bond_angles_degrees": [101.4, 109.4, 137.7], "iao_charge": -0.73, "iao_charge_in_the_clean_stack": -0.72}, {"atom": "La10", "bonds_angstrom": {"O87": 2.257, "O56": 2.317, "O86": 2.373, "O75": 2.394, "O178": 2.553, "O81": 2.764}, "iao_charge": 1.06, "iao_charge_in_the_clean_stack": 1.1}, {"atom": "La16", "bonds_angstrom": {"O195": 2.293, "O76": 2.337, "O55": 2.375, "O47": 2.464, "O137": 2.484}, "iao_charge": 1.08, "iao_charge_in_the_clean_stack": 1.1}, {"atom": "O87", "bonds_angstrom": {"La10": 2.257, "La35": 2.269, "La32": 2.305}, "bond_angles_degrees": [110.2, 116.7, 125.7], "iao_charge": -0.67, "iao_charge_in_the_clean_stack": -0.69}], "new_bonds_angstrom": {"La1–Cl196": 2.88, "La7–O166": 2.97, "La8–O81": 2.61, "La19–O168": 2.42, "La19–O190": 2.55, "La20–Cl196": 3.26, "La34–Cl196": 3.05}, "broken_bonds_angstrom": {"La8–O168": 3.75, "La8–O195": 3.81, "La10–O195": 4.19, "La16–O87": 3.46, "La19–O131": 3.81, "La19–O177": 3.68, "La31–O45": 3.16, "La34–O126": 4.11}, "largest_move_of_a_host_atom_angstrom": {"within 5 Å": 1.13, "beyond": 0.84}, "hirshfeld_spins": {"Si107": 0.67}, "hyperfine_couplings_MHz": [{"atom": "Si107", "isotope": "Si-29", "isotropic": -1151.7, "principal_values": [-1268.0, -1093.8, -1093.2]}, {"atom": "O180", "isotope": "O-17", "isotropic": -74.7, "principal_values": [-94.1, -65.5, -64.5]}, {"atom": "O38", "isotope": "O-17", "isotropic": -64.7, "principal_values": [-89.7, -52.7, -51.5]}, {"atom": "O185", "isotope": "O-17", "isotropic": -50.5, "principal_values": [-75.3, -38.5, -37.6]}], "localised_orbitals": [{"eV": 0.61, "spin": "up", "filling": 1.0, "share_on_the_near_atoms": 0.91, "largest_shares": {"Si107": 0.6, "O38": 0.1, "O185": 0.09}}, {"eV": 3.92, "spin": "down", "filling": 0.0, "share_on_the_near_atoms": 0.83, "largest_shares": {"Si107": 0.56, "O38": 0.09, "O185": 0.08}}], "included_correction_for_periodic_images_eV": -0.01}, {"charge": "−1", "net_spin_moment_mu_B": 0, "atoms": [{"atom": "Cl196", "bonds_angstrom": {"La1": 2.909, "La20": 3.064, "La34": 3.13, "La17": 3.476}, "bond_angles_degrees": [80.7, 81.3, 87.1, 89.3, 90.3, 169.9], "iao_charge": -0.33}, {"atom": "La8", "bonds_angstrom": {"O132": 2.303, "O153": 2.327, "O178": 2.356, "O66": 2.394, "O81": 2.637, "O56": 2.857}, "iao_charge": 1.07, "iao_charge_in_the_clean_stack": 1.1}, {"atom": "O168", "bonds_angstrom": {"La12": 2.385, "La19": 2.442, "La3": 2.571, "La11": 2.646}, "bond_angles_degrees": [92.6, 94.0, 107.6, 108.9, 115.2, 131.5], "iao_charge": -0.77, "iao_charge_in_the_clean_stack": -0.77}, {"atom": "O195", "bonds_angstrom": {"La16": 2.292, "La22": 2.412, "La3": 2.412}, "bond_angles_degrees": [100.7, 109.4, 136.2], "iao_charge": -0.74, "iao_charge_in_the_clean_stack": -0.72}, {"atom": "La10", "bonds_angstrom": {"O87": 2.261, "O56": 2.312, "O86": 2.382, "O75": 2.399, "O178": 2.541, "O81": 2.725}, "iao_charge": 1.05, "iao_charge_in_the_clean_stack": 1.1}, {"atom": "La16", "bonds_angstrom": {"O195": 2.292, "O76": 2.341, "O55": 2.359, "O47": 2.452, "O137": 2.505}, "iao_charge": 1.07, "iao_charge_in_the_clean_stack": 1.1}, {"atom": "O87", "bonds_angstrom": {"La10": 2.261, "La35": 2.265, "La32": 2.299}, "bond_angles_degrees": [110.6, 117.6, 126.0], "iao_charge": -0.67, "iao_charge_in_the_clean_stack": -0.69}, {"atom": "La19", "bonds_angstrom": {"O74": 2.396, "O168": 2.442, "O48": 2.465, "O153": 2.503, "O184": 2.531, "O190": 2.536}, "iao_charge_in_the_clean_stack": 1.16}], "new_bonds_angstrom": {"La1–Cl196": 2.91, "La7–O166": 2.88, "La8–O81": 2.64, "La17–Cl196": 3.48, "La19–O168": 2.44, "La19–O190": 2.54, "La20–Cl196": 3.06, "La34–O62": 2.37, "La34–Cl196": 3.13}, "broken_bonds_angstrom": {"La8–O168": 3.72, "La8–O195": 3.86, "La10–O195": 4.27, "La16–O87": 3.53, "La19–O131": 3.82, "La19–O177": 3.66, "La27–O55": 3.17, "La34–O126": 4.11}, "largest_move_of_a_host_atom_angstrom": {"within 5 Å": 1.33, "beyond": 0.91}, "included_correction_for_periodic_images_eV": 0.0}], "higher_forms_with_the_passivant": {"charge 0": {"r²SCAN": [{"eV_higher": 0.22, "net_spin_moment_mu_B": 1, "new_bonds_angstrom": {"La1–Cl196": 2.98, "La7–O166": 2.91, "La8–O81": 2.83, "La12–O126": 3.03, "La17–Cl196": 3.41, "La19–O190": 2.6, "La20–Cl196": 3.11, "La34–Cl196": 3.1}, "broken_bonds_angstrom": {"La8–O168": 3.55, "La8–O195": 3.25, "La19–O131": 3.58, "La19–O177": 3.61, "La20–O73": 3.49, "La34–O126": 4.24}}]}, "charge −1": {"HSE06": [{"eV_higher": 0.1, "net_spin_moment_mu_B": 0, "new_bonds_angstrom": {"La1–Cl196": 2.88, "La20–Cl196": 3.13, "La34–O62": 2.4, "La34–Cl196": 3.31}, "broken_bonds_angstrom": {"La34–O126": 3.94}}]}}, "charges_tried_and_not_held_with_the_passivant": {"r²SCAN": {"+3": "a hole lay in the stack's own filled states, wholly or in part", "+2": "the charge or a change of bonds went elsewhere in the stack"}}, "run_times": ["r²SCAN relaxation in our DFT code, 30 runs (194 to 195 atoms): 94 to 1,774 s each on 16 vCPUs (AMD EPYC, AMD EPYC 9755, Intel Xeon).", "search of the defect's forms with the learned potential PET-MAD, 4 runs (194 to 195 atoms): 152 to 344 s each on 16 vCPUs (AMD EPYC, Intel Xeon).", "r²SCAN single point with a search for lower states in our DFT code, 4 runs (194 to 195 atoms): 114 to 446 s each on 16 vCPUs (AMD EPYC, Intel Xeon).", "r²SCAN rough single points on the proposed forms in our DFT code, 8 runs (194 to 195 atoms): 63 to 204 s each on 16 vCPUs (AMD EPYC, AMD EPYC 9755, Intel Xeon 6975P-C).", "relaxations with a learned potential, and not DFT, 12 runs (194 to 195 atoms): 8 to 27 s each on one shared H100.", "HSE06 relaxation in our DFT code, 8 runs (194 to 195 atoms): 438 to 4,855 s each on 16 vCPUs (AMD EPYC, Intel Xeon).", "HSE06 single point with a search for lower states in our DFT code (195 atoms): 28 s on one H200.", "HSE06 single point with a search for lower states in our DFT code, 3 runs (194 atoms): 444 to 678 s each on 32 vCPUs (AMD EPYC).", "HISS single point with a search for lower states in our DFT code, 3 runs (194 atoms): 449 to 747 s each on 32 vCPUs (AMD EPYC, Intel Xeon).", "HISS single point with a search for lower states in our DFT code (195 atoms): 43 s on one H200.", "TASK single point with a search for lower states in our DFT code, 4 runs (194 to 195 atoms): 116 to 466 s each on 16 vCPUs (AMD EPYC, Intel Xeon).", "r²SCAN relaxation in our DFT code, 20 runs (195 atoms): 13 to 27 s each on one H100.", "r²SCAN single point with a search for lower states in our DFT code, 3 runs (195 atoms): 12 to 13 s each on one H100.", "HSE06 relaxation in our DFT code, 4 runs (195 atoms): 23 to 48 s each on one H100.", "HSE06 single point with a search for lower states in our DFT code, 3 runs (195 atoms): 31 to 34 s each on one H100.", "HISS single point with a search for lower states in our DFT code, 3 runs (195 atoms): 44 to 46 s each on one H100.", "TASK single point with a search for lower states in our DFT code, 3 runs (195 atoms): 12 to 14 s each on one H100."]}